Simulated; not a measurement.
{"material": "amorphous Hf₀.₅Zr₀.₅O₁.₂₂N₀.₅₂ on GaN", "family": "amorphous insulators on GaN and silicon carbide", "design": {"channel": "GaN", "host": "Hf", "guest": "Zr", "share": 0.5, "nitrogen": 0.3}, "what": "one cell of amorphous Hf₀.₅Zr₀.₅O₁.₂₂N₀.₅₂", "formula": "Hf19Zr19N20O46", "method": "Quenched from the melt with the learned potential PET-MAD, which also gave the vibrations, and relaxed with its cell in r²SCAN (our DFT code). The gap with vibrations is from one snapshot, so its difference from the gap at rest is noisy. A gap is at Γ. It passes over one filled level for every 20 anions, and up to as many empty ones that are spread over fewer than ten atoms. The optical permittivity is from r²SCAN in VASP.", "check_against_measurements": {"summary": "Barriers for holes were compared with 18 photoemission values from three groups, mostly of simple oxides on GaN. A change of insulator within one group's values was 0.63 eV off, against 1.03 eV for predicting no change, but among the metal oxides alone it was hardly better than predicting no change. Barriers for electrons failed the same check (1.6 eV off, no better than no change), and oxynitrides, the interface's own dipole and the other properties are unchecked.", "properties": {"barrier for holes": {"bar": "missed, with an error in a change of 0.63 eV, where 0.5 was allowed and predicting no change gives 1.03", "least_change_taken_as_resolved": "0.65 eV"}}, "failed": {"barrier for electrons": "an error in a change of 1.63 eV, against a bar of 0.50 and 1.60 for predicting no change"}}, "known_limit": "Against 12 measured cases on GaN and SiC, ten of this method's conduction edges were within about 0.8 eV, as often high as low. MgO's was about 3 eV too low, and that of an oxide of Al and Ti 1.5 eV too high. So a change in the barrier for electrons between insulators was no better than predicting none.", "caveats": ["By our own rule, a cell is partly crystallised if its cations' strongest Bragg peak is over half a perfect crystal's. Glassy ones have 0.15 to 0.4 of it, and some lie between.", "The hybrid's gaps of these glasses can miss those of real films by about 2 eV either way. Silica's is 9.9 eV against a measured 8.9 (Afanas'ev and Stesmans, 2000), and MgO's barriers on GaN are 2.3 eV for holes and 0.1 for electrons, against a measured 1.2 and 2.8 (Supardan and colleagues, 2019)."], "quench_ps": 13.8, "partly_crystallised": false, "density_g_cm3": 7.401, "optical_permittivity_zz": 5.326, "gap_ev": {"r2scan": 3.276, "hse06": 4.11, "dielectric_dependent_pbe0": 4.359, "dielectric_dependent_pbe0_with_vibrations": 4.343}, "cations": {"Hf": {"anions_around": 6.158, "median_bond_angstrom": 2.132}, "Zr": {"anions_around": 6.211, "median_bond_angstrom": 2.152}}, "largest_force_left_ev_angstrom": 0.057, "structure_from_learned_potential": {"lattice_angstrom": [[11.138, 0.0, 0.0], [0.0, 11.138, 0.0], [0.0, 0.0, 11.138]], "sites_fractional": [["O", 0.6177, 0.0207, 0.2064], ["O", 0.2722, 0.0537, 0.8718], ["O", 0.4489, 0.3434, 0.2505], ["O", 0.2232, 0.777, 0.7309], ["N", 0.0702, 0.0825, 0.3644], ["O", 0.1701, 0.395, 0.2621], ["Zr", 0.8017, 0.9194, 0.7973], ["Zr", 0.5227, 0.6353, 0.9099], ["Zr", 0.0084, 0.0581, 0.5444], ["O", 0.2861, 0.163, 0.3629], ["Hf", 0.7648, 0.5764, 0.7199], ["O", 0.2592, 0.3476, 0.504], ["N", 0.7874, 0.0851, 0.9024], ["Zr", 0.1124, 0.4592, 0.0941], ["Zr", 0.3156, 0.1234, 0.6973], ["O", 0.7532, 0.2643, 0.5626], ["Hf", 0.9902, 0.442, 0.8503], ["O", 0.1361, 0.395, 0.7475], ["N", 0.3712, 0.2671, 0.815], ["O", 0.5344, 0.7339, 0.5244], ["Hf", 0.9248, 0.7195, 0.5443], ["Hf", 0.6421, 0.1217, 0.5286], ["Hf", 0.4709, 0.9816, 0.1122], ["O", 0.831, 0.7797, 0.3979], ["N", 0.0086, 0.0983, 0.0897], ["N", 0.1742, 0.8294, 0.9621], ["Hf", 0.7143, 0.9231, 0.3272], ["O", 0.9741, 0.8774, 0.8521], ["O", 0.3064, 0.0717, 0.1344], ["N", 0.5338, 0.5698, 0.3598], ["Hf", 0.8937, 0.2018, 0.0061], ["O", 0.6134, 0.7797, 0.295], ["O", 0.7257, 0.8139, 0.9275], ["N", 0.815, 0.571, 0.5318], ["Zr", 0.6011, 0.2306, 0.1874], ["N", 0.6503, 0.2647, 0.7936], ["Hf", 0.419, 0.2719, 0.4223], ["N", 0.2971, 0.8795, 0.4346], ["O", 0.8749, 0.0558, 0.6696], ["Hf", 0.1225, 0.2709, 0.3974], ["N", 0.7879, 0.2176, 0.1588], ["N", 0.5067, 0.1686, 0.0397], ["O", 0.5769, 0.1889, 0.3715], ["Zr", 0.4324, 0.7513, 0.3445], ["Zr", 0.6075, 0.1061, 0.8768], ["Hf", 0.8754, 0.3892, 0.4939], ["Hf", 0.1956, 0.7829, 0.5452], ["N", 0.2862, 0.6201, 0.4981], ["O", 0.6015, 0.9533, 0.4731], ["O", 0.2311, 0.3334, 0.0145], ["Zr", 0.1838, 0.5653, 0.3358], ["O", 0.8735, 0.9274, 0.2256], ["Hf", 0.2862, 0.4353, 0.8659], ["Zr", 0.0287, 0.9233, 0.03], ["N", 0.3685, 0.8612, 0.2056], ["N", 0.6423, 0.0008, 0.7143], ["O", 0.9473, 0.303, 0.3181], ["O", 0.9949, 0.2484, 0.5417], ["O", 0.8059, 0.0669, 0.4123], ["O", 0.3518, 0.4954, 0.7011], ["O", 0.4865, 0.7585, 0.7726], ["O", 0.4877, 0.9512, 0.9386], ["Zr", 0.7153, 0.6187, 0.3662], ["Hf", 0.4931, 0.5131, 0.1935], ["O", 0.0604, 0.4609, 0.4651], ["N", 0.0994, 0.6249, 0.1828], ["O", 0.377, 0.9526, 0.6894], ["Zr", 0.4661, 0.5704, 0.555], ["O", 0.3786, 0.7299, 0.9808], ["Hf", 0.2353, 0.9927, 0.2988], ["Zr", 0.8253, 0.4051, 0.1968], ["O", 0.065, 0.7073, 0.408], ["Zr", 0.0795, 0.7194, 0.8387], ["O", 0.7552, 0.4275, 0.3639], ["O", 0.8655, 0.4191, 0.7079], ["O", 0.4321, 0.4903, 0.9572], ["O", 0.5922, 0.6454, 0.0813], ["Zr", 0.3335, 0.8656, 0.858], ["O", 0.063, 0.6341, 0.6496], ["N", 0.8251, 0.611, 0.2097], ["Hf", 0.1834, 0.4874, 0.6016], ["N", 0.3375, 0.6165, 0.2308], ["Zr", 0.7769, 0.6712, 0.0222], ["O", 0.962, 0.2587, 0.8443], ["O", 0.9123, 0.6122, 0.8503], ["O", 0.648, 0.4089, 0.1448], ["O", 0.6977, 0.5676, 0.8938], ["O", 0.1644, 0.1, 0.6156], ["Zr", 0.5098, 0.3369, 0.7047], ["Hf", 0.9608, 0.7458, 0.2438], ["Zr", 0.5302, 0.879, 0.6371], ["Hf", 0.3269, 0.1823, 0.9881], ["O", 0.0317, 0.8741, 0.5692], ["Hf", 0.2507, 0.7452, 0.1177], ["O", 0.5033, 0.3983, 0.5253], ["O", 0.1179, 0.8709, 0.1975], ["N", 0.1419, 0.5506, 0.926], ["O", 0.8049, 0.7602, 0.6817], ["O", 0.9347, 0.7688, 0.0605], ["Hf", 0.9178, 0.1078, 0.2616], ["O", 0.5878, 0.53, 0.6996], ["Zr", 0.8219, 0.2212, 0.734], ["N", 0.9467, 0.4014, 0.0384], ["N", 0.4694, 0.1796, 0.5931]]}, "structure_after_r2scan": {"lattice_angstrom": [[10.948, 0.247, 0.249], [0.247, 11.111, -0.003], [0.249, -0.003, 11.338]], "sites_fractional": [["O", 0.6095, 0.0101, 0.1959], ["O", 0.2427, 0.0645, 0.8573], ["O", 0.4594, 0.3398, 0.2661], ["O", 0.2211, 0.78, 0.7294], ["N", 0.0757, 0.0867, 0.3625], ["O", 0.1761, 0.3922, 0.2612], ["Zr", 0.7864, 0.9085, 0.8162], ["Zr", 0.5247, 0.6583, 0.9263], ["Zr", 0.0055, 0.0569, 0.5356], ["O", 0.2992, 0.1564, 0.3572], ["Hf", 0.7607, 0.5761, 0.7168], ["O", 0.259, 0.3236, 0.5165], ["N", 0.7838, 0.0752, 0.9124], ["Zr", 0.1131, 0.457, 0.0931], ["Zr", 0.3077, 0.1317, 0.6912], ["O", 0.7453, 0.2821, 0.5597], ["Hf", 0.9895, 0.4408, 0.8559], ["O", 0.1416, 0.3899, 0.7499], ["N", 0.388, 0.2626, 0.8154], ["O", 0.5266, 0.7349, 0.5298], ["Hf", 0.9181, 0.7242, 0.541], ["Hf", 0.6722, 0.1103, 0.5458], ["Hf", 0.4703, 0.9635, 0.0956], ["O", 0.8303, 0.784, 0.3948], ["N", 0.0118, 0.0952, 0.0831], ["N", 0.1756, 0.8152, 0.9617], ["Hf", 0.7085, 0.9331, 0.3245], ["O", 0.9693, 0.8731, 0.8551], ["O", 0.3043, 0.0597, 0.122], ["N", 0.5355, 0.5742, 0.3646], ["Hf", 0.8879, 0.1937, 0.0033], ["O", 0.6137, 0.7871, 0.3048], ["O", 0.7045, 0.8055, 0.9429], ["N", 0.8164, 0.5749, 0.5287], ["Zr", 0.5998, 0.2184, 0.1894], ["N", 0.6627, 0.2704, 0.7858], ["Hf", 0.4339, 0.2533, 0.4301], ["N", 0.2882, 0.8767, 0.4381], ["O", 0.8467, 0.0714, 0.6449], ["Hf", 0.1309, 0.2693, 0.3971], ["N", 0.7931, 0.2114, 0.1655], ["N", 0.5101, 0.17, 0.0432], ["O", 0.5937, 0.167, 0.3748], ["Zr", 0.4295, 0.7537, 0.3524], ["Zr", 0.604, 0.1235, 0.8754], ["Hf", 0.8724, 0.3923, 0.4852], ["Hf", 0.1908, 0.7784, 0.55], ["N", 0.2837, 0.6125, 0.4964], ["O", 0.6195, 0.9491, 0.4875], ["O", 0.2394, 0.3312, 0.0112], ["Zr", 0.1847, 0.5629, 0.3332], ["O", 0.8768, 0.9291, 0.2206], ["Hf", 0.2904, 0.4332, 0.8607], ["Zr", 0.0223, 0.9181, 0.0301], ["N", 0.3733, 0.8652, 0.2175], ["N", 0.6404, 0.9936, 0.7294], ["O", 0.9499, 0.3043, 0.3193], ["O", 0.9891, 0.2485, 0.543], ["O", 0.8177, 0.0632, 0.4114], ["O", 0.353, 0.4844, 0.6934], ["O", 0.4812, 0.7676, 0.7824], ["O", 0.4538, 0.0002, 0.9166], ["Zr", 0.7161, 0.6273, 0.3681], ["Hf", 0.5002, 0.5093, 0.2072], ["O", 0.0669, 0.455, 0.4652], ["N", 0.1063, 0.6234, 0.1806], ["O", 0.3716, 0.9586, 0.6817], ["Zr", 0.4667, 0.5668, 0.5511], ["O", 0.4093, 0.7974, 0.0042], ["Hf", 0.2428, 0.9934, 0.2999], ["Zr", 0.8236, 0.3982, 0.2], ["O", 0.0615, 0.7036, 0.4059], ["Zr", 0.0794, 0.7146, 0.8382], ["O", 0.7512, 0.4363, 0.3628], ["O", 0.8748, 0.426, 0.7069], ["O", 0.4074, 0.5313, 0.9458], ["O", 0.5944, 0.636, 0.0924], ["Zr", 0.3223, 0.8816, 0.8517], ["O", 0.0605, 0.6344, 0.6499], ["N", 0.8267, 0.6098, 0.2101], ["Hf", 0.183, 0.4796, 0.6002], ["N", 0.3418, 0.623, 0.2333], ["Zr", 0.7826, 0.6572, 0.0243], ["O", 0.96, 0.2584, 0.8467], ["O", 0.9064, 0.6127, 0.8573], ["O", 0.6506, 0.4003, 0.1422], ["O", 0.6881, 0.5706, 0.8885], ["O", 0.1584, 0.0931, 0.6116], ["Zr", 0.5193, 0.3347, 0.6906], ["Hf", 0.9597, 0.7433, 0.2417], ["Zr", 0.5337, 0.8794, 0.6424], ["Hf", 0.3294, 0.1698, 0.9784], ["O", 0.0225, 0.874, 0.5704], ["Hf", 0.2586, 0.754, 0.1237], ["O", 0.5005, 0.3931, 0.5141], ["O", 0.1186, 0.8693, 0.1948], ["N", 0.1345, 0.5436, 0.9243], ["O", 0.7938, 0.7596, 0.6853], ["O", 0.9283, 0.7639, 0.0612], ["Hf", 0.9255, 0.1062, 0.2579], ["O", 0.5931, 0.5225, 0.6832], ["Zr", 0.8364, 0.2375, 0.7223], ["N", 0.9443, 0.4023, 0.0404], ["N", 0.4819, 0.1732, 0.5963]]}, "run_times": ["r²SCAN and HSE06 on the channel's crystal in our DFT code (4 atoms): 11 s on 16 vCPUs (Intel Xeon).", "melt, quench and vibrations of the glass with PET-MAD, 6 runs (104 atoms): 1,840 to 3,046 s each on 4 vCPUs (AMD EPYC).", "r²SCAN relaxation of the glass in our DFT code, 6 runs (104 atoms): 248 to 1,018 s each on 16 vCPUs (Intel Xeon).", "levels of the glass in our DFT code, once with HSE06 and twice with dielectric-dependent PBE0, 6 runs (104 atoms): 419 to 1,537 s each on 16 vCPUs (Intel Xeon).", "melt and quench of the insulator on the channel with PET-MAD, 10 runs (285 atoms): 787 to 1,950 s each on 16 vCPUs (AMD EPYC).", "r²SCAN relaxation of the stack in our DFT code, 10 runs (375 atoms): 430 to 2,099 s each on 16 vCPUs (Intel Xeon)."]}